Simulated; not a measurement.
{"series": "Ions by the loss of Cp from HfCp2Clₙ, in the gas", "what_changes": "the number of Cl ligands, n", "about": "These values are gathered from the members' own records, and the series may have further members that aren't given here. A pair of members is compared in the methods that have both. The methods disagree on it if two put it in opposite orders, each by more than any stated margin, and it's otherwise too close to tell if one is within that margin. Signs are counted likewise. A percentage is null where the mean size is within the margin. Agreement between methods doesn't show that they're right.", "quantities": [{"quantity": "the threshold at 0 K of dissociative attachment, with the electron on what is lost, in eV", "methods_and_checks": ["A threshold is the least energy that an electron has to bring for the parts at rest, with no barrier or resonance calculated, and a negative one means that the step gives out energy. Single points in PySCF, in a triple-zeta basis with diffuse functions (quadruple zeta for CCSD(T)), on ωB97X-D3(BJ) structures, with a shared spin–orbit shift and, unless the value is vertical, zero-point energy. A member may never have been made. Each ion has the lowest form that any start reached. Other isomers weren't searched for, and may lie lower. Thresholds of attachment aren't checked against measurements."], "members": [{"member": "e⁻ + HfCp2 → HfCp + Cp⁻", "note": "The singlet of HfCp2 lies too close to its triplet to be sure of its spin. In the reference determinant of B2GP-PLYP-D3(BJ), HfCp is a mixture of spins (⟨S²⟩ is 1.14, against 0.75 for a pure doublet), which makes B2GP-PLYP-D3(BJ) less sure.", "ωB97M-V": 2.73, "PBE0-D3(BJ)": 2.91, "r²SCAN-D4": 2.96, "B2GP-PLYP-D3(BJ)": 2.94}, {"member": "e⁻ + HfCp2Cl → HfCpCl + Cp⁻", "note": "The methods disagree on the spin of HfCpCl: the triplet is lower in r²SCAN-D4, by up to 0.03 eV. The relaxed HfCpCl is taken as the singlet in every method. In ωB97M-V, HfCpCl is a mixture of spins (⟨S²⟩ is 0.45, against 0.00 for a pure singlet), and no energy is corrected for that.", "ωB97M-V": 2.74, "PBE0-D3(BJ)": 2.81, "r²SCAN-D4": 2.8, "B2GP-PLYP-D3(BJ)": 2.92}, {"member": "e⁻ + HfCp2Cl2 → HfCpCl2 + Cp⁻", "ωB97M-V": 2.23, "PBE0-D3(BJ)": 2.14, "r²SCAN-D4": 2.03, "B2GP-PLYP-D3(BJ)": 2.34}], "agreement": {"margin": 0.05, "all methods": {"on_each_member's_sign": {"agree": 3, "disagree": 0}, "on_each_pair's_order": {"agree": 2, "disagree": 0, "too_close_to_tell": 1}}, "PBE0-D3(BJ) against ωB97M-V": {"on_each_member's_sign": {"agree": 3, "disagree": 0}, "on_each_pair's_order": {"agree": 2, "disagree": 0, "too_close_to_tell": 1}, "mean_difference": 0.0533, "mean_absolute_difference_as_percent_of_the_mean_size": 4.4, "mean_absolute_difference_in_changes_between_members_as_percent_of_their_mean_size": 52.9}, "r²SCAN-D4 against ωB97M-V": {"on_each_member's_sign": {"agree": 3, "disagree": 0}, "on_each_pair's_order": {"agree": 2, "disagree": 0, "too_close_to_tell": 1}, "mean_difference": 0.03, "mean_absolute_difference_as_percent_of_the_mean_size": 6.4, "mean_absolute_difference_in_changes_between_members_as_percent_of_their_mean_size": 84.3}, "B2GP-PLYP-D3(BJ) against ωB97M-V": {"on_each_member's_sign": {"agree": 3, "disagree": 0}, "on_each_pair's_order": {"agree": 2, "disagree": 0, "too_close_to_tell": 1}, "mean_difference": 0.167, "mean_absolute_difference_as_percent_of_the_mean_size": 6.5, "mean_absolute_difference_in_changes_between_members_as_percent_of_their_mean_size": 19.6}}}, {"quantity": "the threshold at 0 K of dissociative ionisation, in eV", "methods_and_checks": ["A threshold is the least energy that an electron has to bring for the parts at rest, with no barrier or resonance calculated, and a negative one means that the step gives out energy. Single points in PySCF, in a triple-zeta basis with diffuse functions (quadruple zeta for CCSD(T)), on ωB97X-D3(BJ) structures, with a shared spin–orbit shift and, unless the value is vertical, zero-point energy. A member may never have been made. Each ion has the lowest form that any start reached. Other isomers weren't searched for, and may lie lower. The check that follows covers only the members that are marked as within it. On 16 measured thresholds of dissociative ionisation (of halomethanes, three hydrides and three carbonyls), ωB97M-V is off by a mean of 0.25 eV (2.1%), which passes the limit of 3% that was set beforehand, as do its trends."], "members": [{"member": "e⁻ + HfCp2 → HfCp⁺ + Cp + 2 e⁻", "note": "The methods disagree on the spin of HfCp⁺: the triplet is lower in PBE0-D3(BJ) and r²SCAN-D4, by up to 0.08 eV. The relaxed HfCp⁺ is taken as the singlet in every method. The singlet of HfCp2 lies too close to its triplet to be sure of its spin. Its own record has more doubts.", "ωB97M-V": 10.48, "PBE0-D3(BJ)": 10.55, "r²SCAN-D4": 10.55, "B2GP-PLYP-D3(BJ)": 10.71}, {"member": "e⁻ + HfCp2Cl → HfCpCl⁺ + Cp + 2 e⁻", "ωB97M-V": 11.08, "PBE0-D3(BJ)": 10.96, "r²SCAN-D4": 10.93, "B2GP-PLYP-D3(BJ)": 11.21}, {"member": "e⁻ + HfCp2Cl2 → HfCpCl2⁺ + Cp + 2 e⁻", "ωB97M-V": 10.73, "PBE0-D3(BJ)": 10.6, "r²SCAN-D4": 10.53, "B2GP-PLYP-D3(BJ)": 10.89}], "agreement": {"margin": 0.05, "all methods": {"on_each_member's_sign": {"agree": 3, "disagree": 0}, "on_each_pair's_order": {"agree": 2, "disagree": 0, "too_close_to_tell": 1}}, "PBE0-D3(BJ) against ωB97M-V": {"on_each_member's_sign": {"agree": 3, "disagree": 0}, "on_each_pair's_order": {"agree": 2, "disagree": 0, "too_close_to_tell": 1}, "mean_difference": -0.06, "mean_absolute_difference_as_percent_of_the_mean_size": 1.0, "mean_absolute_difference_in_changes_between_members_as_percent_of_their_mean_size": 33.3}, "r²SCAN-D4 against ωB97M-V": {"on_each_member's_sign": {"agree": 3, "disagree": 0}, "on_each_pair's_order": {"agree": 2, "disagree": 0, "too_close_to_tell": 1}, "mean_difference": -0.0933, "mean_absolute_difference_as_percent_of_the_mean_size": 1.3, "mean_absolute_difference_in_changes_between_members_as_percent_of_their_mean_size": 45.0}, "B2GP-PLYP-D3(BJ) against ωB97M-V": {"on_each_member's_sign": {"agree": 3, "disagree": 0}, "on_each_pair's_order": {"agree": 3, "disagree": 0}, "mean_difference": 0.173, "mean_absolute_difference_as_percent_of_the_mean_size": 1.6, "mean_absolute_difference_in_changes_between_members_as_percent_of_their_mean_size": 16.7}}}, {"quantity": "the threshold at 0 K of dissociative attachment, with the electron on what remains, in eV", "methods_and_checks": ["A threshold is the least energy that an electron has to bring for the parts at rest, with no barrier or resonance calculated, and a negative one means that the step gives out energy. Single points in PySCF, in a triple-zeta basis with diffuse functions (quadruple zeta for CCSD(T)), on ωB97X-D3(BJ) structures, with a shared spin–orbit shift and, unless the value is vertical, zero-point energy. A member may never have been made. Each ion has the lowest form that any start reached. Other isomers weren't searched for, and may lie lower. Thresholds of attachment aren't checked against measurements."], "members": [{"member": "e⁻ + HfCp2 → HfCp⁻ + Cp", "note": "The singlet of HfCp2 lies too close to its triplet to be sure of its spin. In the reference determinant of B2GP-PLYP-D3(BJ), HfCp⁻ is a mixture of spins (⟨S²⟩ is 2.36, against 2.00 for a pure triplet), which makes B2GP-PLYP-D3(BJ) less sure.", "ωB97M-V": 4.28, "PBE0-D3(BJ)": 4.15, "r²SCAN-D4": 4.12, "B2GP-PLYP-D3(BJ)": 4.48}, {"member": "e⁻ + HfCp2Cl → HfCpCl⁻ + Cp", "ωB97M-V": 3.91, "PBE0-D3(BJ)": 3.92, "r²SCAN-D4": 3.8, "B2GP-PLYP-D3(BJ)": 4.03}, {"member": "e⁻ + HfCp2Cl2 → HfCpCl2⁻ + Cp", "note": "The methods disagree on the spin of HfCpCl2⁻: the triplet is lower in r²SCAN-D4, by up to 0.02 eV. The relaxed HfCpCl2⁻ is taken as the singlet in every method.", "ωB97M-V": 3.29, "PBE0-D3(BJ)": 3.19, "r²SCAN-D4": 3.05, "B2GP-PLYP-D3(BJ)": 3.4}], "agreement": {"margin": 0.05, "all methods": {"on_each_member's_sign": {"agree": 3, "disagree": 0}, "on_each_pair's_order": {"agree": 3, "disagree": 0}}, "PBE0-D3(BJ) against ωB97M-V": {"on_each_member's_sign": {"agree": 3, "disagree": 0}, "on_each_pair's_order": {"agree": 3, "disagree": 0}, "mean_difference": -0.0733, "mean_absolute_difference_as_percent_of_the_mean_size": 2.1, "mean_absolute_difference_in_changes_between_members_as_percent_of_their_mean_size": 14.1}, "r²SCAN-D4 against ωB97M-V": {"on_each_member's_sign": {"agree": 3, "disagree": 0}, "on_each_pair's_order": {"agree": 3, "disagree": 0}, "mean_difference": -0.17, "mean_absolute_difference_as_percent_of_the_mean_size": 4.4, "mean_absolute_difference_in_changes_between_members_as_percent_of_their_mean_size": 13.1}, "B2GP-PLYP-D3(BJ) against ωB97M-V": {"on_each_member's_sign": {"agree": 3, "disagree": 0}, "on_each_pair's_order": {"agree": 3, "disagree": 0}, "mean_difference": 0.143, "mean_absolute_difference_as_percent_of_the_mean_size": 3.7, "mean_absolute_difference_in_changes_between_members_as_percent_of_their_mean_size": 9.1}}}]}